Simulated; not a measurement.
{"formula": "Sr3PuO6", "space_group": "R-3", "property": "band gap", "method": {"name": "HSE06, without phonons or spin–orbit coupling", "program": "dft", "known_error": "We have no test on such magnets, and in our tests on four magnetic dioxides of actinides HSE06 missed the measured gap by 0.3 eV on average."}, "notes": ["Spin–orbit coupling, which is left out, splits a partly filled f shell, and may change this gap markedly.", "Coordinates of k are in the reciprocal axes of the conventional cell.", "The remaining notes are on the crystal's structure and ground state.", "A partly filled 5f shell has several states in r²SCAN, and a calculation can end in one that is up to 0.1 eV per atom above the lowest, with another gap and another ranking of the magnetic orders.", "r²SCAN puts the filled 5f levels of plutonium too high and the empty ones too low, so the real gap may be much wider than r²SCAN's, as it was by 1.5 to 2 eV in our tests of three dioxides.", "r²SCAN can choose the wrong magnetic order, or give one to a crystal that really has none."], "caution": "The crystal's structure or ground state is in some doubt; see the notes after the results.", "structure": {"cell": {"a": 10.051, "c": 11.853}, "sites": [["Sr", "18f", 0.0379, 0.2678, 0.2101], ["Pu", "3a", 0, 0, 0], ["Pu", "3b", 0, 0, 0.5], ["O", "18f", 0.0255, 0.1742, 0.8929], ["O", "18f", 0.0283, 0.1891, 0.4082]], "relaxed_in": "r²SCAN", "starting_structure": "a calculated one from the Alexandria database"}, "values": {"band_gap_eV": 2.8, "gap_type": "direct", "valence_top_at": "zone-boundary point k = (0.5, 0.5, 0)", "conduction_bottom_at": "zone-boundary point k = (0.5, 0.5, 0)", "least_direct_gap_eV": 2.8, "band_gap_with_spin_orbit_eV": null}, "ground_state": {"method": "r²SCAN", "program": "dft", "energy_above_hull_meV_per_atom": 0, "band_gap_eV": 0.96, "band_gap_with_spin_orbit_eV": 0.87, "magnetic_order": "ferromagnetic", "kind_of_order_is_decided_in_this_method": false}, "notes_on_the_results": {"notes": ["Both edges belong to the majority spin.", "HSE06 with spin–orbit coupling isn't set up here for magnets. The change that the coupling makes in r²SCAN would leave a gap of 2.71 eV, but what it does to this partly filled shell there needn't hold in HSE06.", "The remaining notes are on the crystal's structure and ground state.", "The ground state's moments on plutonium are the spins alone, without the orbital moments that spin–orbit coupling brings. The real moments on plutonium, and their order, may be quite different, or they may vanish.", "The magnetic order is undecided, since the lowest states are too close to rank with confidence.", "A distortion to a lower symmetry shifts atoms by up to 0.01 Å, which is averaged out in the structure that is given."]}, "run_times": {"this_property": ["HSE06 single point with band energies, 2 runs (20 atoms, 3×3×3 k-mesh, bands at 8 k-points, spin-polarised): 17 to 21 min each on 16 vCPUs (AMD EPYC).", "PBEsol+U single point, 2 runs (20 atoms, 8 k-points, spin-polarised): 21 s to 2.5 min each on 4 vCPUs (Intel Xeon).", "PBEsol+U search for the lowest filling of the orbitals (20 atoms, 8 k-points, spin-polarised, light settings): 3.1 min on 4 vCPUs (AMD EPYC).", "Together these used 11 vCPU-hours."]}}